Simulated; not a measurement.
{"material": "amorphous Ge₁₇In₁₇Ga₁₄Te₅₂", "family": "infrared chalcogenide glasses", "design": {"base": "Te", "second": "Ge", "second_percent": 17, "third": "In", "third_percent": 17, "fourth": "Ga", "fourth_percent": 14}, "nominal_atomic_percent": {"Ga": 14.0, "Ge": 17.0, "In": 17.0, "Te": 52.0}, "method": "One cell of this glass, which learned potentials quenched from the melt and DFT then relaxed. One cell's values scatter about the glass's. The melts were cooled under a load, which was chosen to bring six trial glasses near their measured densities. So fast a quench leaves more disorder than a real glass has, and the composition may really crystallise or unmix. VASP then calculated the cells in r²SCAN+rVV10 at one k-point, without spin. A cell counts as relaxed if no force is over 0.15 eV/Å. A learned potential proposes how the ions follow a strain or a field, and directions in which it slides are pinned. That can leave one cell's modulus a fifth too high. The moduli are Voigt's averages, an upper bound. Neighbours are counted within 0.4 Å of the sum of their covalent radii but not across four-membered rings, and their means are over the atoms. The mean bond length averages each kind of bond's median. The formation energy is from the elements' crystals and molecules, whose runs had their own cutoff and k-meshes, with no correction. The electrons' responses are plain r²SCAN's. The spectrum is of independent electrons on a finer mesh, with the empty bands raised by HSE06's shift. Tauc's line is fitted where α is 100,000 to 400,000 per cm. The index is at 1550 nm, from that spectrum alone. The index leaves out the defects' absorption, below the Tauc gap or under 0.25 eV in r²SCAN. A nearly gapless cell's index can be a fifth from the others'.", "check_against_measurements": {"summary": "Against measurements on chalcogenide films and glasses, this method's mean error, and its root-mean-square error in a change, were: density 3% low and 4% (32 cases, and 1 with no value); Young's modulus 14% low and 20% (32 cases); index 7% high and 11% (18 cases); dielectric constant κ 4% high and 24% (8 cases, and 2 with no value); Tauc gap 22% low and 29% (27 cases). Over amorphous materials of all sorts, they were 1% high and 2% for 50 bond lengths, and 1% high and 13% for 53 coordination numbers. Between like materials the Tauc gap did no better than predicting no change. There were too few cases to judge dielectric constant κ. No formation energy or thermal conductivity was compared.", "properties": {"density": {"bar": "met", "least_change_taken_as_resolved": "10%"}, "Young's modulus": {"bar": "missed, with an error in a change of 20%, against a bar of 13% and 44% for predicting no change", "least_change_taken_as_resolved": "22%"}, "refractive index": {"bar": "missed, with an error in a change of 11%, against a bar of 3.5% and 22% for predicting no change", "least_change_taken_as_resolved": "13%"}, "mean bond length": {"bar": "missed, with an error in a change of 2.7% among films, against a bar of 2% and 22% for predicting no change", "least_change_taken_as_resolved": "4%"}, "mean coordination number": {"bar": "missed, with an error in a change of 13% (15% among films), against a bar of 10% and 69% for predicting no change", "least_change_taken_as_resolved": "17%"}}, "failed": {"Tauc gap, between like materials": "an error in a change of 29%, against a bar of 9% and 24% for predicting no change"}}, "atoms_in_the_cell": {"Ga": 14, "Ge": 17, "In": 18, "Te": 53}, "density_g_per_cm3": 5.517, "youngs_modulus_gpa": 26.743, "mean_coordination": 3.039, "mean_bond_length_angstrom": 2.73, "formation_energy_ev_per_atom": -0.191, "static_dielectric_constant": 20.263, "refractive_index": 4.033, "tauc_gap_ev": 0.519, "bulk_modulus_gpa": 23.204, "shear_modulus_gpa": 10.224, "electronic_dielectric_constant": 12.794, "hse06_gap_between_levels_at_gamma_ev": 0.766, "failures": [], "structure_from_the_learned_potential": {"cubic_cell_side_angstrom": 14.894, "positions_angstrom": {"Ga": [[3.932, 1.758, 7.399], [5.787, 11.009, 10.091], [6.202, 10.29, 4.329], [14.262, 6.539, 3.534], [14.067, 10.782, 5.471], [13.161, 0.828, 0.854], [0.136, 5.218, 10.154], [10.812, 4.8, 9.117], [12.241, 2.947, 12.458], [8.286, 7.12, 1.668], [0.619, 13.583, 8.013], [5.139, 9.835, 1.218], [6.331, 0.746, 0.698], [6.314, 13.069, 12.621]], "Ge": [[7.188, 2.768, 5.107], [11.351, 0.496, 8.237], [3.913, 4.211, 7.824], [12.272, 14.235, 10.147], [9.009, 9.254, 2.705], [7.478, 2.562, 9.135], [3.859, 4.349, 10.333], [0.362, 10.234, 13.956], [3.977, 0.003, 0.448], [2.655, 5.69, 6.127], [8.645, 4.966, 12.518], [4.216, 10.681, 13.99], [6.183, 4.592, 13.194], [9.97, 2.6, 8.278], [13.824, 12.403, 9.436], [9.201, 6.172, 10.44], [12.027, 14.676, 4.141]], "In": [[11.043, 4.987, 4.806], [9.227, 13.027, 4.124], [12.385, 12.337, 13.309], [3.801, 6.858, 2.675], [10.521, 9.66, 5.135], [3.513, 10.739, 6.906], [11.221, 8.381, 13.251], [13.561, 8.06, 7.715], [0.255, 1.858, 8.998], [9.367, 11.757, 9.64], [0.262, 12.907, 2.13], [12.984, 9.46, 1.345], [3.445, 4.509, 14.515], [3.055, 8.19, 9.414], [9.906, 3.041, 0.796], [1.807, 3.377, 3.094], [4.629, 14.257, 4.335], [6.972, 7.007, 9.393]], "Te": [[6.552, 3.334, 0.641], [3.668, 13.254, 13.189], [0.319, 7.829, 10.03], [6.451, 0.93, 7.222], [13.702, 0.453, 6.904], [13.205, 3.281, 14.866], [5.791, 12.261, 6.067], [12.6, 11.965, 3.61], [9.654, 2.51, 12.33], [11.133, 6.67, 7.19], [9.896, 6.168, 14.523], [10.317, 8.528, 10.678], [10.796, 14.859, 1.656], [2.126, 1.801, 0.363], [5.756, 7.296, 0.613], [12.538, 10.806, 7.702], [7.64, 8.231, 4.877], [1.363, 12.29, 5.811], [11.864, 7.552, 2.981], [7.11, 9.633, 8.354], [6.624, 13.482, 10.079], [1.703, 3.926, 11.758], [13.764, 10.756, 11.427], [10.783, 10.698, 0.059], [1.227, 6.357, 1.621], [7.032, 0.472, 3.323], [2.661, 1.085, 5.23], [5.405, 2.601, 11.546], [3.749, 9.594, 3.486], [4.455, 4.719, 4.27], [3.354, 13.001, 2.156], [13.638, 4.117, 4.196], [13.87, 1.048, 11.38], [2.552, 0.18, 9.215], [12.592, 5.192, 11.124], [13.893, 7.822, 13.963], [0.731, 10.119, 1.976], [9.928, 2.43, 5.632], [0.245, 4.288, 7.764], [6.457, 10.312, 12.6], [10.487, 13.883, 11.969], [9.807, 13.638, 7.162], [0.277, 8.305, 5.411], [3.155, 11.018, 9.741], [7.211, 11.231, 2.042], [14.488, 13.86, 14.39], [6.552, 4.719, 7.635], [4.722, 6.745, 11.194], [8.671, 4.991, 3.257], [7.926, 14.076, 14.327], [4.162, 7.904, 6.845], [2.508, 8.939, 13.127], [14.495, 0.614, 3.151]]}}, "structure_relaxed_by_dft": {"cubic_cell_side_angstrom": 14.922, "positions_angstrom": {"Ga": [[3.974, 1.744, 7.412], [5.793, 10.989, 10.132], [6.292, 10.338, 4.337], [14.257, 6.565, 3.536], [14.071, 10.797, 5.509], [13.271, 0.841, 0.777], [0.104, 5.187, 10.151], [10.836, 4.779, 9.126], [12.274, 2.92, 12.433], [8.314, 7.116, 1.631], [0.61, 13.582, 8.014], [5.2, 9.935, 1.222], [6.313, 0.844, 0.786], [6.299, 13.171, 12.645]], "Ge": [[7.138, 2.715, 5.16], [11.355, 0.479, 8.191], [3.863, 4.21, 7.835], [12.268, 14.278, 10.138], [9.062, 9.26, 2.685], [7.541, 2.687, 9.226], [3.826, 4.345, 10.355], [0.352, 10.348, 13.989], [3.965, 0.02, 0.559], [2.694, 5.635, 5.991], [8.7, 4.938, 12.591], [4.219, 10.798, 14.045], [6.211, 4.65, 13.186], [10.004, 2.577, 8.262], [13.812, 12.432, 9.436], [9.232, 6.128, 10.5], [12.024, 14.73, 4.01]], "In": [[10.989, 5.007, 4.767], [9.407, 12.946, 4.258], [12.422, 12.378, 13.338], [3.902, 6.844, 2.562], [10.478, 9.738, 5.188], [3.487, 10.714, 6.936], [11.212, 8.373, 13.287], [13.472, 8.06, 7.748], [0.232, 1.855, 8.945], [9.337, 11.677, 9.733], [0.226, 12.95, 2.14], [13.031, 9.442, 1.355], [3.417, 4.514, 14.615], [3.004, 8.064, 9.385], [9.958, 2.989, 0.842], [1.758, 3.529, 3.231], [4.728, 14.264, 4.364], [6.963, 6.971, 9.514]], "Te": [[6.417, 3.441, 0.673], [3.668, 13.351, 13.268], [0.254, 7.811, 10.036], [6.515, 0.97, 7.335], [13.749, 0.417, 6.848], [13.311, 3.295, 14.802], [5.778, 12.248, 6.131], [12.633, 11.958, 3.624], [9.698, 2.48, 12.371], [11.046, 6.701, 7.194], [10.002, 6.116, 14.611], [10.425, 8.469, 10.662], [10.925, 14.775, 1.496], [2.118, 1.824, 0.513], [5.853, 7.407, 0.498], [12.502, 10.825, 7.686], [7.686, 8.259, 4.909], [1.361, 12.282, 5.824], [11.844, 7.607, 3.02], [7.137, 9.579, 8.42], [6.593, 13.491, 10.1], [1.677, 3.926, 11.775], [13.774, 10.799, 11.411], [10.824, 10.709, 0.063], [1.241, 6.389, 1.639], [7.144, 0.434, 3.343], [2.786, 1.134, 5.19], [5.368, 2.615, 11.613], [3.866, 9.558, 3.498], [4.571, 4.698, 4.151], [3.328, 13.028, 2.236], [13.614, 4.121, 4.161], [13.914, 1.034, 11.353], [2.529, 0.177, 9.212], [12.613, 5.185, 11.139], [13.934, 7.881, 13.964], [0.751, 10.168, 1.946], [9.89, 2.428, 5.604], [0.242, 4.302, 7.735], [6.493, 10.411, 12.676], [10.514, 13.895, 11.975], [9.789, 13.594, 7.197], [0.23, 8.307, 5.47], [3.146, 10.906, 9.774], [7.303, 11.295, 2.038], [14.604, 13.844, 14.359], [6.506, 4.802, 7.653], [4.671, 6.738, 11.278], [8.537, 5.055, 3.322], [7.891, 14.308, 14.28], [4.145, 7.896, 6.807], [2.528, 9.038, 13.203], [14.548, 0.66, 3.123]]}}, "run_times": ["melt and quench on a learned NEP in LAMMPS, and an anneal on PET-MAD-S 1.6, 6 runs (98 to 102 atoms): 704 to 1,398 s each on 4 vCPUs (AMD EPYC, Intel Xeon).", "r²SCAN+rVV10 relaxation in VASP, 6 runs (98 to 102 atoms): 615 to 1,875 s each on 16 vCPUs (AMD EPYC, Intel Xeon).", "r²SCAN response to a field in VASP, 3 runs (98 to 102 atoms): 3,408 to 3,799 s each on 16 vCPUs (AMD EPYC).", "r²SCAN+rVV10 force constants in VASP, 3 runs (98 to 102 atoms): 780 to 1,058 s each on 16 vCPUs (AMD EPYC).", "r²SCAN+rVV10 elastic constants in VASP, 6 runs (98 to 102 atoms): 712 to 1,709 s each on 16 vCPUs (AMD EPYC).", "HSE06 levels in VASP, 4 runs (98 to 102 atoms): 191 to 453 s each on 16 vCPUs (AMD EPYC, Intel Xeon).", "r²SCAN optical spectrum in VASP, 4 runs (98 to 102 atoms): 421 to 755 s each on 16 vCPUs (AMD EPYC).", "r²SCAN response to a field in VASP, with no result: 76 s on 16 vCPUs (AMD EPYC)."]}